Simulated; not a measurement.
{"formula": "CaLaPdZn", "space_group": "F-43m", "property": "optical response and colour of a metal", "method": {"name": "r²SCAN", "program": "dft", "known_error": "In our tests on 21 metals, its reflectance near 633 nm missed the measured one by 4 percentage points in the median, but by 19 to 28 in copper, TiN and AuAl₂, and in an earlier test by 38 in VN."}, "notes": ["The spectrum is that of independent particles, without local fields or spin–orbit coupling. The free electrons' damping isn't calculated, but taken as 0.1 eV. The transitions between bands are smeared by 0.1 eV, and their lifetimes, which would smooth peaks and dips, are left out.", "A reflectance is a flat surface's at normal incidence, and the colour is that of its mirror reflection in daylight. They and ε are means over polarisations. The film is free-standing and has that mean ε, and the sunlight is AM1.5G. The sphere is far smaller than the wavelength, and a value for a range is a mean over photon energy. The dip is the lowest clear local minimum from 390 to 750 nm, and its place is only rough.", "r²SCAN misplaces the f levels of La, so the transitions from or to them are unreliable.", "The lowest plasmon is taken as the first energy at which ε₁ rises through zero with an ε₂ under 2, or under 5 if that zero is sharp. The strongest peak of energy loss can lie far higher. Over 8 eV ε₁ often grazes zero, so the plasmon can be many eV wide, and another zero could have counted. Its energy hasn't been tested against measurement."], "values": {"unscreened_plasma_energy_of_free_electrons_eV": 4.59, "lowest_plasmon_eV": 10.46, "interband_onset_eV": null, "reflectance_percent": {"450 nm": 41, "550 nm": 52, "633 nm": 40, "650 nm": 37}, "permittivity_at_633_nm": {"ε1": 4.2, "ε2": 12}, "dip_in_reflectance": {"wavelength_nm": 690, "reflectance_percent": 33}, "interband_ε2": {"0.5 eV": 71, "0.75 eV": 38, "1 eV": 18, "1.25 eV": 8.9, "1.5 eV": 6.9, "2 eV": 13, "3 eV": 8.0, "5 eV": 11}, "colour_CIELAB": {"L*": 76, "a*": -12, "b*": 6, "C*": 13}, "sunlight_absorbed_by_an_opaque_piece_percent": 42, "daylight_through_a_10_nm_film_percent": 31, "absorption_of_a_small_sphere_in_water_um2_per_um3": {"400 to 700 nm": 25, "700 to 1350 nm": 11}, "mean_interband_ε2_from_800_to_2500_nm": 26}, "structure": {"cell": {"a": 7.285}, "sites": [["Ca", "4a", 0, 0, 0], ["La", "4b", 0.5, 0.5, 0.5], ["Pd", "4c", 0.25, 0.25, 0.25], ["Zn", "4d", 0.75, 0.75, 0.75]], "relaxed_in": "r²SCAN", "starting_structure": "a calculated one from the Alexandria database"}, "ground_state": {"method": "r²SCAN", "program": "dft", "energy_above_hull_meV_per_atom": 59, "magnetic_order": "none"}, "notes_on_the_results": {"notes": ["The mean ε₁ first rises through zero at 1.75 eV, but with an ε₂ of 6.8 that is too damped to count as a plasmon. The lowest zero that is sharp, or has little loss, is the plasmon at 10.46 eV.", "Up to 8 eV, the mean ε₂ of the transitions between bands has local peaks of 16 at 2.2 eV and 11 at 4.9 eV. It is already over 1 at 0.3 eV, the lowest energy that is looked at, so no onset is given. A clear window, in which it stays under 1 just above the plasmon, is looked for only where the plasmon lies under 5 eV.", "Between 0.5 and 5 eV, a small sphere of it in water absorbs with its most prominent peak at 3.63 eV, where its cross-section for each volume is 50 μm² per μm³ and ε is −0.13 + 5.8i. The sphere's plasmon needs ε₁ near −3.5 and a small ε₂."]}, "run_times": {"this_property": ["r²SCAN single point with independent-particle optics (4 atoms, 9×9×9 k-mesh, 77 bands, k·p interpolation between the k-points): 45 s on 4 vCPUs (Intel Xeon)."]}}